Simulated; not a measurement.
{"material": "amorphous SiO₂/largely crystalline HfO₂ with an oxide layer of 50% B and 50% Dy", "family": "dipole layers between amorphous silica and largely crystalline hafnia", "design": {"dopant": "B", "codopant": "Dy", "share": 50}, "added_cations_1e14_per_cm2": {"B": 3.63, "Dy": 3.63}, "method": "Learned potentials made this structure. NEP89 quenched the two films, and PET-MAD relaxed them, and then, with every mass set to 25 u, melted the middle of the stack at 5000 K, held it at 3200 K for 4.5 ps, cooled it to 1400 K in 9 ps and then to 100 K, and relaxed it. r²SCAN in our DFT code at 500 eV (PAW, Γ point, dipole correction) then relaxed it for up to 12 steps, towards 0.12 eV/Å. Atoms tagged 0 stayed where the potentials put them, and those tagged 2 moved as one body. The undoped stacks' and crystalline oxides' values were calculated beforehand in our DFT code, with the same PAW files. A threshold shift is the vacuum step of a blank, which is the same stack with a layer of HfO₂, less this stack's. The learned potential is poor for open 4f shells, so it melted Y in place of Dy, and only the DFT relaxation tells the two apart. There Dy is trivalent, with its 4f electrons held in the core, so their levels are left out of the gap.", "check_against_measurements": "This method missed its check: for six elements, differences between mean shifts were 0.32 V off, where 0.25 was allowed and predicting no change gives 0.44. That supports a large change's direction, and not its size. The other quantities are unchecked. No measured shift was compared for B. Measured with Dy alone, in other stacks: about −0.25 V from a 1 nm cap, of which an unknown share reached the interface (Van Elshocht et al., Journal of Vacuum Science and Technology B 27, 209, 2009).", "limits": "There is no silicon channel, gate metal or fixed charge, and the layer was put at the interface by hand. The potentials have no explicit long-range electrostatics. PET-MAD's energies favour large dipoles more than r²SCAN's do, so it probably exaggerates differences between layers. The slab's free faces can set its gap. The melt's height is fixed by an assumed volume for each oxide, which the added thickness mostly repeats.", "note": "This is one small glass. Its step scatters from glass to glass by 0.6 to 1.2 V, depending on the layer, so only the mean of many is a prediction. A state's shares are as our DFT code divides it among the atoms, and another division would give other shares.", "caution": "Some of these results are doubtful; see the notes after them.", "zero_of_the_shifts": "The blank only adds HfO₂ to HfO₂, which should shift nothing, yet its vacuum step lies 0.26 ± 0.05 V from that of the stack with no layer, for an unknown cause. So the zero of these shifts is unsure by about that much, and those from the blank were mostly more negative than the measured ones.", "threshold_shift_of_all_cells_V": {"mean": -0.361, "standard_error": 0.077, "cells": 128, "mean_from_the_stack_with_no_layer": -0.097}, "r2SCAN": {"vacuum_step_hafnia_less_silica_eV": -2.333, "slab_gap_eV": 3.698, "highest_filled_state_shares": {"Si": 0.0, "O": 0.93, "Hf": 0.05, "B": 0.0, "Dy": 0.02}, "lowest_empty_state_shares": {"Si": 0.0, "O": 0.39, "Hf": 0.61, "B": 0.0, "Dy": 0.0}, "threshold_shift_V": 0.311, "largest_force_left_eV_per_angstrom": 0.107, "dopants": {"B": {"effective_coordination_number": 2.97, "oxygen_bond_angstrom": 1.371, "share_of_its_oxygens_on_Si": 0.18, "share_of_its_oxygens_on_Hf": 0.45}, "Dy": {"effective_coordination_number": 5.49, "oxygen_bond_angstrom": 2.255, "share_of_its_oxygens_on_Si": 0.47, "share_of_its_oxygens_on_Hf": 0.35}}, "Si_O_Si_bridges": 43, "oxygens_on_one_Si": 10, "O_O_bonds": 0}, "structure_from_the_learned_potentials": {"cell_angstrom": [10.5, 10.5, 29.0], "elements": "Si O Si O Si O Si Si O O O Si O Si O O O Si O O O O Si O Si O O O O Si O O O O O O Si Si Si Si Si O O O O O Si O O O O O O O O O Si O O O Si Si O O O Si O Si O O Si Si O O Hf Hf O O Hf O Hf O O O O Hf Hf O Hf O Hf O O Hf O O O O O Hf O Hf O O O O Hf O O O O Hf O O Hf O O Hf Hf O O Hf O Hf Hf O Hf O O O Hf O O O Hf O O O O O O Hf Hf O O B O O O O B O O O O O Dy B O Dy Dy B Dy O", "tags": "01010000111111011111110110011001001011101000011110000010000101001101001012122112212112211222111221112121111122121111221112221212122122122212122211111111111111111111", "positions_angstrom": [[3.743, 9.258, 7.267], [3.137, 2.651, 13.846], [0.996, 9.025, 6.425], [1.347, 3.127, 11.806], [5.669, 6.847, 7.433], [3.729, 0.395, 7.48], [1.188, 6.043, 6.106], [9.689, 3.949, 5.874], [8.967, 0.201, 10.341], [4.1, 9.61, 11.1], [7.465, 4.07, 12.583], [8.684, 1.405, 9.342], [1.418, 7.989, 10.576], [1.713, 4.348, 10.788], [6.398, 7.084, 8.858], [10.25, 5.661, 15.079], [5.391, 10.282, 13.707], [7.269, 5.688, 12.476], [0.403, 4.543, 9.839], [8.337, 2.688, 10.343], [3.934, 9.051, 15.929], [8.058, 0.313, 14.236], [3.985, 4.706, 6.227], [7.164, 9.562, 12.07], [1.866, 2.176, 12.986], [5.349, 4.508, 5.302], [6.988, 3.467, 7.135], [5.748, 3.484, 10.717], [3.843, 1.692, 10.806], [10.188, 5.199, 8.54], [9.614, 4.097, 7.502], [9.762, 9.499, 12.424], [8.946, 6.193, 8.825], [3.477, 3.138, 6.466], [1.995, 5.684, 11.617], [4.702, 2.614, 8.547], [6.851, 0.295, 13.194], [9.791, 6.854, 14.07], [4.364, 2.995, 10.054], [4.295, 1.884, 7.163], [7.116, 2.964, 11.446], [2.595, 9.152, 6.118], [4.532, 5.652, 7.478], [8.241, 4.316, 5.169], [0.747, 9.041, 8.036], [3.113, 4.036, 10.03], [1.768, 7.227, 11.999], [8.415, 8.214, 10.305], [0.58, 7.215, 13.125], [8.18, 1.117, 6.131], [0.695, 7.567, 5.759], [9.844, 1.242, 8.14], [0.072, 10.287, 5.937], [0.232, 5.026, 5.288], [1.896, 10.493, 9.963], [2.716, 5.594, 5.702], [6.854, 4.629, 5.984], [5.634, 1.477, 6.35], [7.288, 1.22, 8.542], [6.779, 1.612, 12.262], [9.772, 1.103, 6.489], [8.626, 9.464, 11.295], [5.046, 8.304, 6.93], [3.22, 8.6, 8.66], [7.442, 5.866, 10.872], [7.785, 6.863, 9.694], [6.85, 6.189, 6.494], [1.775, 8.996, 9.333], [0.929, 5.877, 7.717], [10.278, 2.436, 5.69], [3.078, 0.305, 11.048], [7.044, 1.832, 7.046], [3.862, 1.352, 19.954], [3.05, 3.053, 21.818], [0.124, 4.565, 18.444], [1.801, 6.544, 23.404], [5.904, 4.799, 23.828], [9.413, 8.302, 20.211], [3.049, 9.864, 19.681], [0.655, 4.795, 23.831], [1.802, 3.047, 23.404], [1.363, 10.367, 18.644], [8.299, 3.046, 21.819], [6.813, 1.031, 19.421], [1.456, 9.793, 14.696], [9.713, 8.295, 22.3], [7.051, 3.047, 23.405], [5.94, 6.44, 12.903], [2.846, 3.308, 19.763], [0.657, 8.295, 23.825], [4.464, 8.299, 22.3], [5.578, 10.048, 22.015], [9.771, 6.473, 18.347], [5.526, 4.983, 17.969], [9.248, 3.034, 18.1], [0.656, 1.297, 23.827], [8.298, 6.55, 21.818], [3.902, 3.311, 18.084], [1.287, 7.719, 17.008], [3.147, 6.604, 19.695], [3.098, 4.8, 23.777], [8.231, 6.455, 19.668], [0.327, 6.543, 22.015], [4.364, 10.028, 18.08], [6.492, 3.081, 18.104], [1.778, 8.149, 19.75], [8.133, 10.058, 19.736], [9.324, 9.949, 18.113], [0.329, 3.047, 22.014], [3.048, 10.046, 21.817], [7.022, 8.369, 19.23], [9.714, 4.795, 22.301], [9.4, 1.256, 20.071], [1.747, 5.092, 19.517], [10.453, 1.241, 18.124], [2.166, 5.529, 14.983], [8.348, 1.3, 23.776], [1.8, 10.045, 23.402], [9.949, 10.027, 14.333], [1.946, 1.816, 16.112], [9.541, 8.196, 14.94], [9.714, 1.298, 22.301], [5.906, 1.297, 23.83], [7.05, 6.548, 23.403], [7.895, 3.011, 19.599], [3.098, 8.297, 23.775], [0.27, 8.402, 18.443], [3.098, 1.299, 23.77], [4.258, 8.315, 20.228], [8.345, 4.798, 23.773], [4.464, 4.798, 22.301], [9.45, 4.701, 20.187], [8.349, 8.298, 23.777], [8.298, 10.049, 21.819], [5.13, 1.619, 18.1], [5.578, 3.048, 22.016], [3.049, 6.548, 21.818], [5.907, 8.3, 23.827], [1.147, 2.683, 18.945], [0.325, 10.046, 22.015], [4.233, 4.822, 20.216], [4.466, 1.297, 22.299], [7.052, 10.048, 23.406], [5.577, 6.549, 22.013], [5.195, 4.695, 16.133], [4.722, 9.176, 17.014], [10.22, 1.03, 16.057], [1.01, 4.401, 16.642], [6.994, 4.857, 19.743], [4.118, 6.427, 18.05], [6.586, 7.856, 18.02], [5.941, 8.556, 17.061], [2.31, 0.667, 12.482], [3.011, 7.791, 12.871], [8.535, 6.387, 13.222], [6.975, 6.554, 17.863], [3.5, 0.476, 14.784], [0.965, 5.224, 15.54], [0.616, 1.853, 14.049], [5.116, 8.375, 12.462], [2.257, 7.81, 15.143], [0.808, 1.619, 15.435], [3.36, 3.702, 15.805], [4.717, 1.557, 16.216]]}, "structure_after_r2SCAN": {"cell_angstrom": [10.5, 10.5, 29.0], "elements": "Si O Si O Si O Si Si O O O Si O Si O O O Si O O O O Si O Si O O O O Si O O O O O O Si Si Si Si Si O O O O O Si O O O O O O O O O Si O O O Si Si O O O Si O Si O O Si Si O O Hf Hf O O Hf O Hf O O O O Hf Hf O Hf O Hf O O Hf O O O O O Hf O Hf O O O O Hf O O O O Hf O O Hf O O Hf Hf O O Hf O Hf Hf O Hf O O O Hf O O O Hf O O O O O O Hf Hf O O B O O O O B O O O O O Dy B O Dy Dy B Dy O", "tags": "01010000111111011111110110011001001011101000011110000010000101001101001012122112212112211222111221112121111122121111221112221212122122122212122211111111111111111111", "positions_angstrom": [[3.743, 9.258, 7.267], [3.051, 2.579, 13.845], [0.996, 9.025, 6.425], [1.283, 3.092, 11.811], [5.669, 6.847, 7.433], [3.729, 0.395, 7.48], [1.188, 6.043, 6.106], [9.689, 3.949, 5.874], [8.934, 0.148, 10.312], [4.063, 9.569, 11.139], [7.448, 4.018, 12.585], [8.681, 1.381, 9.34], [1.404, 7.962, 10.574], [1.68, 4.313, 10.798], [6.398, 7.084, 8.858], [10.145, 5.618, 15.043], [5.338, 10.246, 13.707], [7.248, 5.626, 12.42], [0.39, 4.523, 9.834], [8.337, 2.644, 10.366], [3.815, 8.904, 15.835], [7.989, 0.282, 14.238], [3.985, 4.706, 6.227], [7.112, 9.54, 12.063], [1.783, 2.118, 12.978], [5.349, 4.508, 5.302], [6.988, 3.467, 7.135], [5.724, 3.448, 10.73], [3.817, 1.655, 10.798], [10.188, 5.199, 8.54], [9.614, 4.097, 7.502], [9.712, 9.455, 12.408], [8.946, 6.193, 8.825], [3.477, 3.138, 6.466], [1.938, 5.647, 11.64], [4.702, 2.614, 8.547], [6.79, 0.266, 13.184], [9.719, 6.811, 14.027], [4.346, 2.964, 10.058], [4.295, 1.884, 7.163], [7.097, 2.921, 11.442], [2.595, 9.152, 6.118], [4.532, 5.652, 7.478], [8.241, 4.316, 5.169], [0.747, 9.041, 8.036], [3.09, 4.002, 10.063], [1.732, 7.198, 11.994], [8.381, 8.149, 10.349], [0.556, 7.204, 13.15], [8.18, 1.117, 6.131], [0.695, 7.567, 5.759], [9.844, 1.242, 8.14], [0.072, 10.287, 5.937], [0.232, 5.026, 5.288], [1.88, 10.469, 9.957], [2.716, 5.594, 5.702], [6.854, 4.629, 5.984], [5.634, 1.477, 6.35], [7.288, 1.22, 8.542], [6.731, 1.576, 12.254], [9.772, 1.103, 6.489], [8.571, 9.433, 11.284], [5.046, 8.304, 6.93], [3.22, 8.6, 8.66], [7.404, 5.761, 10.813], [7.764, 6.819, 9.693], [6.85, 6.189, 6.494], [1.77, 8.975, 9.328], [0.929, 5.877, 7.717], [10.278, 2.436, 5.69], [3.054, 0.272, 11.049], [7.044, 1.832, 7.046], [3.641, 1.109, 19.952], [2.796, 2.809, 21.804], [-0.083, 4.33, 18.411], [1.548, 6.301, 23.39], [5.651, 4.555, 23.814], [9.189, 8.07, 20.192], [2.838, 9.623, 19.655], [0.401, 4.552, 23.817], [1.548, 2.803, 23.39], [1.146, 10.147, 18.645], [8.046, 2.802, 21.805], [6.604, 0.786, 19.408], [1.351, 9.706, 14.689], [9.459, 8.051, 22.286], [6.798, 2.803, 23.391], [5.936, 6.392, 12.864], [2.636, 3.065, 19.736], [0.403, 8.052, 23.811], [4.21, 8.055, 22.286], [5.325, 9.805, 22.001], [9.579, 6.245, 18.328], [5.348, 4.753, 17.977], [9.035, 2.799, 18.093], [0.403, 1.053, 23.813], [8.045, 6.306, 21.804], [3.699, 3.082, 18.067], [1.107, 7.567, 16.964], [2.929, 6.359, 19.674], [2.844, 4.556, 23.762], [8.032, 6.23, 19.645], [0.074, 6.3, 22.001], [4.142, 9.784, 18.045], [6.281, 2.854, 18.132], [1.566, 7.908, 19.707], [7.928, 9.827, 19.718], [9.113, 9.734, 18.084], [0.076, 2.803, 22.0], [2.794, 9.802, 21.803], [6.801, 8.162, 19.214], [9.46, 4.551, 22.287], [9.178, 1.023, 20.074], [1.538, 4.847, 19.483], [10.244, 1.018, 18.116], [2.046, 5.412, 15.032], [8.095, 1.057, 23.762], [1.546, 9.802, 23.388], [9.854, 9.955, 14.312], [1.887, 1.675, 16.088], [9.399, 8.13, 14.908], [9.46, 1.054, 22.287], [5.652, 1.053, 23.816], [6.796, 6.304, 23.389], [7.691, 2.779, 19.59], [2.845, 8.053, 23.761], [0.062, 8.178, 18.402], [2.844, 1.055, 23.756], [4.032, 8.068, 20.213], [8.092, 4.554, 23.759], [4.21, 4.554, 22.287], [9.238, 4.471, 20.165], [8.095, 8.054, 23.762], [8.044, 9.805, 21.805], [4.931, 1.394, 18.094], [5.324, 2.804, 22.002], [2.795, 6.304, 21.804], [5.653, 8.056, 23.813], [0.933, 2.457, 18.922], [0.072, 9.802, 22.001], [4.008, 4.582, 20.209], [4.212, 1.053, 22.285], [6.798, 9.804, 23.392], [5.324, 6.305, 21.999], [5.084, 4.47, 16.144], [4.545, 8.975, 16.967], [10.145, 0.907, 16.047], [0.79, 4.247, 16.606], [6.796, 4.632, 19.747], [3.895, 6.17, 18.03], [6.373, 7.636, 18.011], [5.739, 8.311, 17.029], [2.248, 0.619, 12.465], [2.974, 7.736, 12.886], [8.546, 6.342, 13.085], [6.772, 6.333, 17.87], [3.392, 0.363, 14.731], [0.819, 5.12, 15.54], [0.539, 1.764, 14.045], [5.068, 8.326, 12.519], [2.114, 7.701, 15.1], [0.742, 1.494, 15.426], [3.194, 3.592, 15.797], [4.609, 1.341, 16.219]]}, "notes_on_the_results": {"known_limit": "Where our DFT code holds a lanthanide's 4f shell in the core, it uses pslibrary's PAW files with an added f projector. That projector was set by agreement with VASP, so a repeat in VASP isn't wholly independent. "}, "run_times": ["melt and quench of 2 cells with the learned potential PET-MAD, 64 runs (164 atoms): 2,063 to 5,415 s each on 4 vCPUs (AMD EPYC, Intel Xeon).", "r²SCAN relaxation in our DFT code, 128 runs (164 atoms): 121 to 945 s each on 16 vCPUs (AMD EPYC, Intel Xeon).", "HSE06 single point in our DFT code, 4 runs (164 atoms): 488 to 1,310 s each on 16 vCPUs (AMD EPYC, Intel Xeon)."]}